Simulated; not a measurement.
{"formula": "Hf2AuN", "space_group": "Cmcm", "property": "relaxed structure and formation energy", "method": {"name": "r²SCAN", "program": "our DFT code", "known_error": "On compounds other than oxides and halides in our tests, it missed measured formation enthalpies by 0.06 eV per atom and volumes by 1.6% on average. Its competing phases and elements may have used any of our builds. Put on one zero, their energies agreed within 0.13 meV per atom in nine of ten, but about one magnetic run in fifty ended in another state."}, "notes": ["A learned potential took the relaxation's first steps, and DFT finished it. No distortion of lower symmetry was looked for, except any that an order of spins or orbitals brings, so the crystal may be unstable against one.", "The values with spin–orbit coupling rest on a further run, with no atom moved. All the others leave it out. In our tests on six compounds, our DFT code and VASP differed by 0.01 eV per atom on average in the coupling's effect on the formation energy.", "The hull is built from a list of measured and predicted phases of these elements, in the same method. Most of those were relaxed by a learned potential and then loosely by DFT, which in a few left the potential's cell as it was.", "In our tests the cohesive energies of 22 transition metals missed by 0.4 eV per atom on average, and a compound carries its elements' errors in proportion.", "The states at the Fermi level are averaged over about 0.1 eV.", "A label such as Hf1 counts that element's sites, in the structure's order.", "The formation energy is relative to hcp Hf, fcc Au and N₂ molecules.", "Our list of phases has no other structure of this formula, so none was compared."], "structure": {"cell": {"a": 3.213, "b": 17.059, "c": 4.519}, "sites": [["Hf", "4c", 0, 0.1075, 0.25], ["Hf", "4c", 0, 0.2886, 0.25], ["Au", "4c", 0, 0.4535, 0.25], ["N", "4c", 0, 0.698, 0.25]], "relaxed_in": "r²SCAN", "before_relaxation": {"source": "a calculated one from the Alexandria database", "space_group": "Cmcm", "cell": {"a": 3.22, "b": 17.182, "c": 4.543}, "sites": [["Hf", "4c", 0, 0.1081, 0.25], ["Hf", "4c", 0, 0.288, 0.25], ["Au", "4c", 0, 0.4531, 0.25], ["N", "4c", 0, 0.6983, 0.25]]}}, "values": {"formation_energy_eV_per_atom": -1.276, "energy_above_hull_meV_per_atom": 0, "cohesive_energy_eV_per_atom": 6.51, "band_gap_eV": 0.0, "states_at_fermi_level_per_eV_per_atom": 0.25, "unenhanced_sommerfeld_coefficient_mJ_per_K2_per_mol_of_atoms": 0.6, "density_g_per_cm3": 15.23, "volume_Å3_per_atom": 15.48, "magnetic_order": "none", "formation_energy_with_spin_orbit_eV_per_atom": -1.294, "band_gap_with_spin_orbit_eV": 0.0, "states_at_fermi_level_with_spin_orbit_per_eV_per_atom": 0.27, "dimensions_of_bonding": 3, "is_polar": false, "nearest_neighbours_Å": {"Hf–N": 2.23, "Au–Au": 2.76}, "neighbours": {"Hf1": "2 N at 2.23 Å (92° apart), 6 Au (4 at 2.96 and 2 at 3.08 Å) and 7 Hf (1 at 3.09, 2 at 3.21 and 4 at 3.29 Å)", "Hf2": "4 N (2 at 2.23 and 2 at 2.27 Å), 1 Au at 2.81 Å and 11 Hf at 3.07 to 3.29 Å", "Au": "4 Au (2 at 2.76 and 2 at 3.21 Å) and 7 Hf (1 at 2.81, 4 at 2.96 and 2 at 3.08 Å)", "N": "6 Hf (4 at 2.23 and 2 at 2.27 Å) [NHf₆ octahedron, angles 86 to 94°]"}, "lowest_mixture_of_other_formulas": [{"formula": "HfN", "space_group": "P6_3/mmc", "share_of_atoms": 0.4, "formation_energy_eV_per_atom": -1.918, "structure_is_from": "OQMD"}, {"formula": "Hf3Au4", "space_group": "I4/mmm", "share_of_atoms": 0.35, "formation_energy_eV_per_atom": -0.602, "structure_is_from": "OQMD"}, {"formula": "Hf3AuN", "space_group": "Cmcm", "share_of_atoms": 0.25, "formation_energy_eV_per_atom": -1.121, "structure_is_from": "OQMD"}], "energy_above_that_mixture_meV_per_atom": -18}, "notes_on_the_results": {"notes": ["Through its 2 N, Hf1 shares an edge with 1 Hf, and corners with 8 Hf (Hf–N–Hf 92 to 180°). Through its 4 N, Hf2 shares edges with 5 Hf, and corners with 10 Hf (Hf–N–Hf 92 to 180°). That count leaves out Au.", "The HfN in the mixture lies 39 meV per atom below a measured form, which is in space group Fm-3m (COD 1539063).", "The relaxed crystal is itself among the listed phases, one from Alexandria.", "No lower state came from starting with parallel spins.", "Its electrons could fill whole bands, but these overlap the next by at least 0.99 eV."]}, "run_times": {"relaxation_and_ground_state": ["The learned potential PET-MAD, first guess at the structure, which DFT may not use (8 atoms): 11 s on 4 vCPUs (AMD EPYC).", "Our DFT code, r²SCAN single point, 5 runs (8 atoms): from 10 s (80 k-points, spin-polarised) to 34 s (825 k-points) on 4 vCPUs (AMD EPYC), summing to 99 s.", "Our DFT code, r²SCAN relaxation, 2 runs (8 atoms, 5 steps): 10 s (336 k-points) and 17 s (825 k-points) on 16 vCPUs (AMD EPYC).", "Our DFT code, r²SCAN single point with band energies (8 atoms, 384 k-points, bands at 292 k-points): 11 s on 16 vCPUs (AMD EPYC).", "Our DFT code, r²SCAN single point with density of states (8 atoms, 189 k-points, 1,512-point k-mesh for the density of states): 8 s on 16 vCPUs (AMD EPYC).", "Our DFT code, r²SCAN+SOC single point with density of states (8 atoms, 189 k-points, 1,512-point k-mesh for the density of states): 28 s on 16 vCPUs (AMD EPYC).", "Together these used 27 vCPU-minutes."]}}